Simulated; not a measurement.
{"material": "amorphous SiO₂/largely crystalline HfO₂ with an oxide layer of 50% Pa and 50% Ta, at 3.6×10¹⁴ cations/cm²", "family": "thinner and thicker dipole layers between amorphous silica and largely crystalline hafnia", "design": {"dopant": "Ta", "codopant": "Pa", "share": 50, "cations": 4}, "added_cations_1e14_per_cm2": {"Pa": 1.81, "Ta": 1.81}, "method": "Learned potentials made this structure. NEP89 quenched the two films, and PET-MAD relaxed them, and then, with every mass set to 25 u, melted the middle of the stack at 5000 K, held it at 3200 K for 4.5 ps, cooled it to 1400 K in 9 ps and then to 100 K, and relaxed it. r²SCAN at 500 eV (PAW, Γ point, dipole correction) then relaxed it for up to 12 steps, towards 0.12 eV/Å. Atoms tagged 0 stayed where the potentials put them, and those tagged 2 moved as one body. The undoped stacks' and crystalline oxides' values were calculated beforehand in the DFT code, with the same PAW files. A threshold shift is the vacuum step of a blank, which is the same stack with a layer of HfO₂, less this stack's. The blank's layer has as many cations as this one. What HSE06 adds to the blank is taken from a blank with eight. No cell was tested for whether bonds still join the silica to the hafnia.", "check_against_measurements": "At this dose the method failed its check. With La, Al and Y, mean shifts from the blank were 0.165 V off, where predicting no shift gives 0.166, though the three came out in the measured order. From the stack with no layer, which wasn't the check's zero, they were 0.05 V off. The measured values were interpolated or scaled from other doses, and the other elements and quantities are unchecked at this one. No measured shift was compared for Pa. Measured with Ta alone, in other stacks: about +0.1 V from a cap of unknown dose (Sato et al., VLSI Symposium 2008).", "limits": "There is no silicon channel, gate metal or fixed charge, and the layer was put at the interface by hand. The potentials have no explicit long-range electrostatics. PET-MAD's energies favour large dipoles more than r²SCAN's do, so it probably exaggerates differences between layers. The slab's free faces can set its gap. The melt's height is fixed by an assumed volume for each oxide, which the added thickness mostly repeats.", "note": "This is one small glass. Its step scatters from glass to glass by 0.6 to 1.2 V, depending on the layer, so only the mean of many is a prediction. A state's shares are as the DFT code divides it among the atoms, and another division would give other shares.", "zero_of_the_shifts": "The blank only adds HfO₂ to HfO₂, which should shift nothing, yet its vacuum step lies 0.21 ± 0.05 V from that of the stack with no layer, for an unknown cause. So the zero of these shifts is unsure by about that much, and those from the blank were mostly more negative than the measured ones.", "threshold_shift_of_all_cells_V": {"mean": -0.216, "standard_error": 0.064, "cells": 125, "mean_from_the_stack_with_no_layer": -0.003}, "r2SCAN": {"vacuum_step_hafnia_less_silica_eV": -1.275, "slab_gap_eV": 2.933, "highest_filled_state_shares": {"O": 0.95, "Si": 0.0, "Hf": 0.04, "Pa": 0.0, "Ta": 0.0}, "lowest_empty_state_shares": {"O": 0.09, "Si": 0.0, "Hf": 0.0, "Pa": 0.91, "Ta": 0.0}, "threshold_shift_V": -0.101, "largest_force_left_eV_per_angstrom": 0.103, "dopants": {"Pa": {"effective_coordination_number": 6.42, "oxygen_bond_angstrom": 2.213, "share_of_its_oxygens_on_Si": 0.08, "share_of_its_oxygens_on_Hf": 0.85}, "Ta": {"effective_coordination_number": 4.16, "oxygen_bond_angstrom": 1.873, "share_of_its_oxygens_on_Si": 0.25, "share_of_its_oxygens_on_Hf": 0.5}}, "Si_O_Si_bridges": 45, "oxygens_on_one_Si": 6, "O_O_bonds": 0}, "structure_from_the_learned_potentials": {"cell_angstrom": [10.5, 10.5, 28.0], "elements": "O O O O Si O O Si O O O Si O O Si O O Si O O O O O O O O O O Si O Si O Si O O Si O Si O O O O Si O Si O O Si O O Si Si Si O O Si O O O O O Si Si O Si Si O Si Si Si O O O O O O O O O O Hf Hf Hf Hf Hf O Hf O O Hf Hf O O O O O O O O Hf O O O Hf Hf O Hf O O Hf Hf O Hf O O Hf O O O O O O Hf O O Hf Hf Hf O O Hf Hf Hf O Hf O O O O O O O O O O O Pa O Ta Pa O Ta O O O O O O", "tags": "01000010101100001000110010110110011101110110101010101000111111100011011021212121222121112212122222112212122111122221211112211211211122221111122111111111111111", "positions_angstrom": [[1.927, 1.31, 7.576], [7.599, 0.198, 13.427], [3.949, 4.829, 5.805], [0.362, 1.265, 5.456], [1.901, 1.433, 5.944], [4.692, 8.739, 5.321], [8.578, 8.002, 12.738], [2.369, 4.428, 5.935], [1.038, 1.781, 12.51], [0.579, 6.617, 7.379], [2.038, 4.602, 11.369], [7.198, 7.101, 13.052], [9.398, 4.539, 7.156], [5.057, 4.369, 8.006], [8.849, 8.543, 6.001], [2.846, 0.21, 5.429], [6.258, 7.262, 11.773], [0.757, 1.27, 8.693], [10.086, 7.746, 5.28], [2.122, 8.178, 5.8], [0.27, 8.925, 11.722], [0.103, 6.336, 11.929], [7.41, 8.107, 5.368], [7.438, 3.297, 8.382], [5.491, 2.616, 9.871], [5.612, 6.641, 6.615], [5.113, 7.862, 9.456], [4.023, 6.174, 11.169], [5.364, 5.053, 6.575], [10.072, 3.851, 11.708], [5.309, 2.522, 12.79], [6.166, 9.104, 7.439], [8.04, 3.655, 6.904], [4.505, 3.871, 12.369], [0.179, 5.172, 9.494], [9.445, 8.274, 9.038], [9.86, 1.13, 7.888], [0.449, 9.496, 10.217], [4.664, 1.309, 11.876], [0.481, 2.395, 9.841], [2.357, 2.89, 5.382], [9.188, 1.395, 11.61], [9.725, 7.647, 11.649], [6.804, 4.389, 6.094], [10.478, 2.314, 11.415], [1.598, 4.3, 7.391], [9.402, 9.789, 9.677], [5.981, 8.136, 6.132], [6.929, 0.502, 10.843], [1.528, 5.65, 5.18], [5.476, 1.101, 10.478], [9.491, 1.085, 6.301], [6.105, 3.901, 9.141], [8.904, 10.156, 5.849], [3.611, 9.394, 7.627], [0.962, 7.053, 5.862], [7.521, 1.538, 17.247], [0.595, 8.172, 9.258], [8.87, 7.351, 10.252], [1.408, 0.147, 9.729], [6.245, 5.307, 9.995], [7.692, 1.145, 12.133], [5.429, 6.653, 10.52], [8.875, 8.168, 7.575], [4.966, 9.235, 8.518], [0.256, 5.11, 7.894], [6.828, 7.817, 14.447], [0.494, 5.012, 11.078], [3.306, 9.262, 6.028], [3.41, 5.03, 12.125], [4.878, 0.054, 9.425], [8.444, 2.309, 6.081], [2.516, 6.611, 22.757], [9.477, 7.633, 15.163], [2.512, 1.362, 22.76], [4.048, 9.083, 17.755], [6.014, 9.052, 22.816], [9.282, 5.058, 19.172], [4.261, 1.402, 20.806], [10.143, 0.055, 14.284], [9.514, 5.24, 21.286], [4.264, 2.655, 22.39], [0.765, 7.904, 22.388], [1.179, 1.509, 18.282], [7.763, 7.904, 22.388], [1.408, 0.939, 16.395], [0.814, 5.283, 18.402], [9.59, 1.032, 18.777], [7.763, 1.404, 20.805], [0.764, 2.654, 22.389], [0.016, 8.092, 16.924], [2.514, 9.052, 22.82], [6.477, 8.104, 18.394], [0.766, 4.126, 21.0], [0.76, 1.403, 20.804], [2.514, 3.803, 22.818], [9.513, 6.608, 22.758], [7.761, 6.654, 20.803], [5.32, 2.21, 14.35], [3.218, 9.751, 15.898], [6.012, 6.611, 22.758], [9.514, 3.8, 22.811], [4.333, 8.389, 15.155], [2.516, 10.49, 21.291], [7.677, 6.536, 18.669], [6.014, 1.362, 22.76], [6.014, 5.24, 21.287], [6.085, 5.247, 19.153], [9.078, 8.114, 18.555], [5.721, 7.832, 16.392], [8.683, 2.914, 18.275], [7.764, 9.377, 21.0], [6.014, 10.491, 21.29], [9.514, 9.048, 22.811], [6.014, 3.802, 22.815], [4.338, 4.356, 18.174], [4.262, 6.652, 20.801], [7.655, 5.588, 13.423], [4.447, 0.926, 16.622], [2.445, 0.142, 19.157], [6.9, 9.552, 16.204], [4.264, 4.125, 21.001], [4.264, 7.902, 22.388], [9.37, 9.779, 16.6], [2.893, 2.639, 18.44], [7.764, 2.655, 22.389], [3.426, 7.493, 18.791], [8.44, 9.427, 14.71], [4.264, 9.375, 21.001], [5.476, 2.672, 18.38], [5.81, 2.349, 16.243], [4.28, 1.004, 18.651], [9.516, 10.49, 21.288], [0.768, 9.376, 21.001], [2.514, 5.24, 21.288], [7.763, 4.127, 20.999], [1.486, 7.342, 18.298], [6.913, 2.575, 12.4], [6.03, 0.096, 19.207], [4.39, 6.473, 17.48], [7.216, 6.328, 16.664], [9.514, 1.358, 22.761], [0.763, 6.651, 20.803], [10.113, 6.046, 16.973], [2.089, 4.928, 16.779], [2.105, 2.834, 14.706], [8.739, 5.545, 15.297], [2.623, 10.494, 14.075], [1.955, 4.61, 14.956], [7.849, 10.004, 18.121], [2.99, 5.52, 13.639], [1.194, 1.057, 14.314], [0.148, 3.28, 17.992], [2.717, 5.334, 19.23], [1.612, 8.691, 16.044], [0.185, 4.841, 14.533], [4.853, 4.065, 16.312], [8.238, 3.806, 16.533]]}, "structure_after_r2SCAN": {"cell_angstrom": [10.5, 10.5, 28.0], "elements": "O O O O Si O O Si O O O Si O O Si O O Si O O O O O O O O O O Si O Si O Si O O Si O Si O O O O Si O Si O O Si O O Si Si Si O O Si O O O O O Si Si O Si Si O Si Si Si O O O O O O O O O O Hf Hf Hf Hf Hf O Hf O O Hf Hf O O O O O O O O Hf O O O Hf Hf O Hf O O Hf Hf O Hf O O Hf O O O O O O Hf O O Hf Hf Hf O O Hf Hf Hf O Hf O O O O O O O O O O O Pa O Ta Pa O Ta O O O O O O", "tags": "01000010101100001000110010110110011101110110101010101000111111100011011021212121222121112212122222112212122111122221211112211211211122221111122111111111111111", "positions_angstrom": [[1.927, 1.31, 7.576], [7.575, 0.273, 13.378], [3.949, 4.829, 5.805], [0.362, 1.265, 5.456], [1.901, 1.433, 5.944], [4.692, 8.739, 5.321], [8.58, 8.048, 12.728], [2.369, 4.428, 5.935], [1.025, 1.837, 12.483], [0.579, 6.617, 7.379], [2.035, 4.631, 11.368], [7.173, 7.194, 13.043], [9.398, 4.539, 7.156], [5.057, 4.369, 8.006], [8.849, 8.543, 6.001], [2.846, 0.21, 5.429], [6.284, 7.288, 11.728], [0.757, 1.27, 8.693], [10.086, 7.746, 5.28], [2.122, 8.178, 5.8], [0.292, 8.934, 11.708], [0.108, 6.364, 11.924], [7.41, 8.107, 5.368], [7.438, 3.297, 8.382], [5.461, 2.616, 9.843], [5.612, 6.641, 6.615], [5.106, 7.851, 9.431], [4.032, 6.195, 11.166], [5.364, 5.053, 6.575], [10.059, 3.885, 11.686], [5.324, 2.558, 12.755], [6.166, 9.104, 7.439], [8.04, 3.655, 6.904], [4.493, 3.891, 12.35], [0.183, 5.194, 9.491], [9.468, 8.299, 9.027], [9.86, 1.13, 7.888], [0.469, 9.514, 10.212], [4.681, 1.32, 11.88], [0.481, 2.423, 9.811], [2.357, 2.89, 5.382], [9.188, 1.43, 11.561], [9.731, 7.674, 11.648], [6.804, 4.389, 6.094], [10.474, 2.354, 11.377], [1.598, 4.3, 7.391], [9.418, 9.808, 9.677], [5.981, 8.136, 6.132], [6.931, 0.532, 10.79], [1.528, 5.65, 5.18], [5.46, 1.11, 10.462], [9.491, 1.085, 6.301], [6.104, 3.9, 9.137], [8.904, 10.156, 5.849], [3.611, 9.394, 7.627], [0.962, 7.053, 5.862], [7.436, 1.646, 17.294], [0.62, 8.218, 9.219], [8.899, 7.373, 10.24], [1.418, 0.182, 9.754], [6.247, 5.305, 9.993], [7.69, 1.191, 12.067], [5.433, 6.657, 10.502], [8.875, 8.168, 7.575], [4.966, 9.235, 8.518], [0.256, 5.11, 7.894], [6.744, 7.984, 14.375], [0.496, 5.042, 11.072], [3.306, 9.262, 6.028], [3.407, 5.061, 12.124], [4.857, 0.039, 9.439], [8.444, 2.309, 6.081], [2.418, 6.803, 22.736], [9.364, 7.705, 15.183], [2.413, 1.554, 22.739], [3.945, 9.198, 17.733], [5.915, 9.243, 22.795], [9.176, 5.214, 19.163], [4.162, 1.593, 20.785], [10.092, 0.126, 14.262], [9.416, 5.432, 21.265], [4.166, 2.846, 22.369], [0.667, 8.095, 22.367], [1.073, 1.62, 18.273], [7.664, 8.096, 22.367], [1.318, 1.032, 16.396], [0.724, 5.381, 18.412], [9.473, 1.065, 18.844], [7.665, 1.596, 20.784], [0.666, 2.845, 22.368], [-0.07, 8.2, 16.904], [2.416, 9.244, 22.799], [6.4, 8.236, 18.347], [0.667, 4.317, 20.979], [0.662, 1.594, 20.783], [2.416, 3.995, 22.797], [9.414, 6.8, 22.737], [7.663, 6.845, 20.782], [5.394, 2.294, 14.325], [3.133, 9.846, 15.886], [5.914, 6.802, 22.737], [9.416, 3.991, 22.79], [4.251, 8.496, 15.131], [2.418, 10.682, 21.27], [7.573, 6.64, 18.642], [5.915, 1.553, 22.739], [5.915, 5.432, 21.266], [5.984, 5.404, 19.127], [8.984, 8.227, 18.522], [5.662, 7.947, 16.337], [8.544, 3.004, 18.359], [7.665, 9.569, 20.979], [5.916, 10.682, 21.269], [9.416, 9.24, 22.79], [5.916, 3.994, 22.794], [4.195, 4.496, 18.119], [4.163, 6.843, 20.78], [7.604, 5.697, 13.507], [4.376, 1.048, 16.613], [2.357, 0.286, 19.143], [6.825, 9.677, 16.183], [4.165, 4.316, 20.98], [4.165, 8.094, 22.367], [9.29, 9.891, 16.584], [2.772, 2.774, 18.419], [7.666, 2.846, 22.368], [3.328, 7.617, 18.755], [8.372, 9.526, 14.694], [4.166, 9.567, 20.98], [5.375, 2.847, 18.354], [5.723, 2.476, 16.243], [4.189, 1.164, 18.644], [9.417, 10.682, 21.267], [0.669, 9.568, 20.98], [2.416, 5.431, 21.267], [7.665, 4.318, 20.978], [1.386, 7.44, 18.271], [6.912, 2.624, 12.311], [5.924, 0.243, 19.192], [4.305, 6.594, 17.447], [7.162, 6.465, 16.609], [9.416, 1.55, 22.74], [0.664, 6.843, 20.782], [10.032, 6.137, 16.971], [2.014, 5.003, 16.819], [2.037, 2.909, 14.712], [8.724, 5.608, 15.339], [2.576, 10.594, 14.066], [1.974, 4.684, 14.979], [7.753, 10.086, 18.11], [3.0, 5.57, 13.632], [1.134, 1.136, 14.291], [0.001, 3.372, 18.046], [2.628, 5.483, 19.22], [1.528, 8.773, 16.008], [0.205, 4.974, 14.584], [4.63, 4.129, 16.241], [8.098, 3.956, 16.648]]}, "run_times": ["melt and quench of 2 cells with the learned potential PET-MAD, 64 runs (158 atoms): 1,996 to 6,061 s each on 4 vCPUs (AMD EPYC, Intel Xeon).", "r²SCAN relaxation, 128 runs (158 atoms): 222 to 3,724 s each on 16 vCPUs (AMD EPYC, Intel Xeon).", "HSE06 single point, 4 runs (158 atoms): 370 to 707 s each on 16 vCPUs (AMD EPYC, Intel Xeon)."]}